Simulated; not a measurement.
{"formula": "BiScS2", "space_group": "P1", "property": "lattice thermal conductivity", "of": {"temperature_K": 300}, "method": {"name": "the phonons' Boltzmann equation with three-phonon, four-phonon and isotope scattering, and wave-like tunnelling between branches, on forces from r²SCAN+rVV10", "program": "The DFT code, phono3py 4.13 and FourPhonon 1.3, with our own scripts for the force constants", "known_error": "In our test of r²SCAN near 300 K on 7 crystals with such strongly damped phonons, it was typically a factor of 1.4 from the measured value, and mostly too low."}, "notes": ["The crystal is taken as perfectly ordered, and any mixing of its elements on one kind of site, as in a solid solution, would usually lower the conductivity, and greatly if their masses differ widely.", "The conductivity is a mean over directions, for the perfect lattice as it is at 0 K, whether or not that survives to this temperature.", "The force constants were fitted to the forces in 296 randomly displaced supercells, with Born charges found by perturbation theory with r²SCAN.", "The strongest bonds set the cubic forces' share, which says little of a loosely held atom.", "The carriers' medians are weighted by the heat that each mode carries, and that of the free path needn't be the product of the other two. These medians follow whichever modes still carry the heat, so more scattering can raise them.", "The carriers' speed along a direction is only its part that way, and the figures that name no direction are of the mean.", "Branches are counted from the lowest at each wavevector.", "The phonons' mesh has 1,309 wavevectors, and a listed mode's share of the heat is that of all its equivalent wavevectors together. The modes nearest Γ also stand for the longer waves that the mesh misses, so their shares, and those of the lowest frequencies, depend on the mesh. The four-phonon rates are sampled at random, so the lifetime and share of a mode that is scattered mostly that way can be far off.", "Tunnelling between branches is in the conductivity, and is left out of the shares of the heat and of the medians.", "An element's sites are numbered in the order in which the structure lists them.", "Wavevectors q are in the reciprocal axes of the conventional cell.", "The vibrations are calculated without spin–orbit coupling, which can shift them with such heavy atoms.", "The remaining notes are on the crystal's structure and ground state.", "Without spin–orbit coupling, the gap in r²SCAN+rVV10 of a compound of Pb, Bi or Po can be far wider than the real one, as it is in PbTe and Bi₂Te₃.", "With spin–orbit coupling a gap in r²SCAN+rVV10 is usually too narrow, so it needn't be nearer the real one than the gap without."], "caution": "Some of these results are doubtful; see the notes after them.", "values": {"conductivity_W_per_m_K": 1.7, "conductivity_by_axis_W_per_m_K": {"a": 2.4, "b": 2.1, "c": 0.73}, "principal_conductivities_W_per_m_K": [0.71, 2.0, 2.4], "isotopically_pure_conductivity_W_per_m_K": 1.7, "conductivity_in_100_nm_grains_W_per_m_K": 1.5, "conductivity_by_axis_within_one_100_nm_grain_W_per_m_K": {"a": 2.1, "b": 1.9, "c": 0.6}, "frequency_below_which_heat_is_carried_in_100_nm_grains_cm-1": {"50%": 97, "90%": 185}, "percent_of_heat_by_the_lowest_three_branches_in_100_nm_grains": 26, "lattice_thermal_diffusivity_mm2_per_s": 1.1, "isochoric_heat_capacity_MJ_per_m3_K": 1.53, "heat_carriers": {"median_free_path_nm": 7.0, "median_speed_km_per_s": 2.4, "median_lifetime_ps": 2.8, "percent_of_heat_capacity_that_carries_half_the_heat": 4.4}, "heat_carriers_along_the_best_direction": {"median_speed_km_per_s": 2.0, "median_lifetime_ps": 2.8, "percent_of_heat_capacity_that_carries_half_the_heat": 2.7}, "heat_carriers_along_the_worst_direction": {"median_speed_km_per_s": 1.5, "median_lifetime_ps": 3.8, "percent_of_heat_capacity_that_carries_half_the_heat": 0.33}, "frequency_below_which_heat_is_carried_cm-1": {"50%": 92, "90%": 180}, "percent_of_heat_by_frequency_cm-1": {"0 to 25": 18, "25 to 50": 15, "50 to 75": 6, "75 to 100": 19, "100 to 125": 7, "125 to 150": 8, "150 to 175": 15, "175 to 200": 5, "200 to 225": 1, "225 to 250": 1, "over 250": 5}, "percent_of_heat_by_branch": {"1": 9, "2": 12, "3": 12, "4": 3, "5": 15, "6": 13, "7 to 24": 36}, "modes_that_carry_the_most_heat": [{"branch": 2, "at": "q = (1/17, 0, −1/7)", "equivalent_wavevectors": 2, "frequency_cm-1": 19, "speed_km_per_s": 2.6, "lifetime_ps": 54, "percent_of_heat": 1.4}, {"branch": 3, "at": "q = (1/17, 0, 0)", "equivalent_wavevectors": 2, "frequency_cm-1": 20, "speed_km_per_s": 3.1, "lifetime_ps": 39, "percent_of_heat": 1.4}, {"branch": 1, "at": "q = (0, 0, 1/7)", "equivalent_wavevectors": 2, "frequency_cm-1": 5, "speed_km_per_s": 0.98, "lifetime_ps": 290, "percent_of_heat": 1.2}, {"branch": 1, "at": "q = (1/17, 1/11, 0)", "equivalent_wavevectors": 2, "frequency_cm-1": 8, "speed_km_per_s": 2.8, "lifetime_ps": 48, "percent_of_heat": 1.1}, {"branch": 2, "at": "q = (1/17, 0, 0)", "equivalent_wavevectors": 2, "frequency_cm-1": 11, "speed_km_per_s": 1.8, "lifetime_ps": 88, "percent_of_heat": 1.0}, {"branch": 3, "at": "q = (0, 1/11, 0)", "equivalent_wavevectors": 2, "frequency_cm-1": 16, "speed_km_per_s": 2.3, "lifetime_ps": 55, "percent_of_heat": 1.0}, {"branch": 2, "at": "q = (1/17, −1/11, 0)", "equivalent_wavevectors": 2, "frequency_cm-1": 16, "speed_km_per_s": 1.8, "lifetime_ps": 76, "percent_of_heat": 0.7}, {"branch": 1, "at": "q = (0, 1/11, 0)", "equivalent_wavevectors": 2, "frequency_cm-1": 7, "speed_km_per_s": 1.7, "lifetime_ps": 60, "percent_of_heat": 0.6}], "heat_capacity_weighted_anharmonic_linewidth_percent_of_frequency": 4.6, "that_linewidth_without_four_phonon_scattering_percent": 2.8, "cubic_forces_at_classical_thermal_displacements_percent_of_harmonic": 20, "four_phonon_percent_of_heat_carrying_phonons_scattering": 22, "tunnelling_percent_of_conductivity": 11}, "structure": {"cell": {"a": 3.888, "b": 6.368, "c": 8.165, "alpha": 93.1, "beta": 96.23, "gamma": 90.58}, "sites": [["Bi", "1a", 0, 0, 0], ["Bi", "1a", 0.4846, 0.6393, 0.0018], ["Sc", "1a", 0.1082, 0.4348, 0.4988], ["Sc", "1a", 0.6086, 0.9429, 0.505], ["S", "1a", 0.0673, 0.082, 0.3263], ["S", "1a", 0.1505, 0.7876, 0.6719], ["S", "1a", 0.5751, 0.594, 0.3259], ["S", "1a", 0.6464, 0.2917, 0.6642]], "relaxed_in": "r²SCAN+rVV10", "starting_structure": "a calculated one from the Alexandria database"}, "ground_state": {"method": "r²SCAN+rVV10", "program": "dft", "energy_above_hull_meV_per_atom": 54, "magnetic_order": "none"}, "notes_on_the_results": {"notes": ["The direction of the lowest principal value lies 1° from the normal to a and b.", "The conductivity would be 36% higher without four-phonon scattering, and unchanged in the relaxation-time approximation.", "Our own correction for the longest sound waves, which phono3py's mesh samples poorly, gives 5% of the conductivity.", "The grains' walls are taken to scatter every phonon. The conductivity in grains includes 0.19 W/(m K) of tunnelling, which was calculated again with the walls' scattering added to the modes' widths. The values by axis within one grain include tunnelling.", "Tunnelling isn't calculated again for the mean values without four-phonon scattering and with one isotope of each element, but is held at 0.19 W/(m K).", "By the fitted force constants, the lowest optical mode at Γ is 36 cm⁻¹, with 44% of its kinetic energy on Bi (24% on Bi1 and 21% on Bi2), 31% on S and 24% on Sc (15% on Sc2); and the lowest mode of the waves that double the cell, at q = (0, 0, 1/2), is 17 cm⁻¹, moving the atoms mostly along a, with 66% of its kinetic energy on Bi (33% on Bi1 and 33% on Bi2), 20% on S and 14% on Sc. Under 40 cm⁻¹ the fit can be off by tens of cm⁻¹, and can hide a weak instability. A mode can be low because its atoms are heavy, so these shares needn't show which atom is held most loosely.", "At 300 K its phonons are strongly damped. Heat then also shifts their frequencies, which is left out, and can change the value by a third or more.", "The fitted force constants give no imaginary phonon.", "Its harmonic spectrum, by frozen waves, leaves it unsettled whether any mode is imaginary."]}, "run_times": {"this_property": ["Drawing of randomly displaced supercells: 2 s on 4 vCPUs (AMD EPYC).", "r²SCAN+rVV10 single point, 300 runs: from 8 s (24 atoms, 36 k-points) to 65 s (40 atoms, 48 k-points) on 16 vCPUs, summing to 2.2 h.", "r²SCAN DFPT permittivity and Born charges with their ground state (8 atoms, 108 k-points, 450-point k-mesh for the density and further k-points of its own for the field's response): 8.5 min on 16 vCPUs (Intel Xeon).", "phono3py and FourPhonon, phonon Boltzmann transport with three-phonon scattering and randomly sampled four-phonon processes, after a fit of force constants to given forces (8 atoms, 1,309 three-phonon q-points): 10 min on 16 vCPUs (AMD EPYC).", "Together these used 41 vCPU-hours."]}}